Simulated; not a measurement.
{"title": "Dissociative adsorption, on a free monolayer of h-BN: ZnEt₂ dissociates at its bond to Et", "sort": "dissociative adsorption", "process": "Steps of this sort occur in chemical vapour and atomic layer deposition. These molecules and this surface are one of many combinations that were calculated for comparison, and need not be a working process.", "equation": "ZnEt₂ → ZnEt* + Et*", "notation": "A star marks what is bound to the surface. Et is ethyl.", "surface": "a free monolayer of h-BN", "molecules": ["ZnEt₂, diethylzinc (DEZ)"], "series": [{"series": "on several surfaces: ZnEt₂ dissociates at its bond to Et", "what_changes": "the surface", "here": "a free monolayer of h-BN"}], "method": {"slab": "The sheet has the bulk crystal's lattice, and one atom is held so that it can't drift. The cell has r²SCAN+rVV10's own lattice constants. For this record DFT relaxed all but the 1 held atoms of the slab's 50 (B₂₅N₂₅), in a periodic cell of 12.50 by 12.50 Å at 120° (1.35 nm²) that is 17.5 Å high. Any DFT that went into making the slab beforehand, as for its lattice constants, was done in our DFT code, another plane-wave PAW code.", "dft": "Plane-wave PAW DFT in VASP 6.6.1, with a cutoff of 500 eV, the Γ point alone, Gaussian smearing of 0.01 eV and a dipole correction. Each gas is one molecule in a box, at the same cutoff. The PAW datasets are VASP's B_GW, C_GW_new, H_GW, N_GW_new and Zn_GW, whose projectors are applied in real space on slabs. Structures were converged on r²SCAN+rVV10's own forces, to 0.03 eV/Å unless a doubt says otherwise, by our optimiser, in which a learned potential only chooses the next point. Each energy is then a single point from a fresh start, with its total moment held at a whole number. Where a closed shell on a slab had orbitals that polarise easily, or a narrow gap, a start with opposed moments was tried too, and a triplet if that won, if the gap was narrow or, in r²SCAN+rVV10, if one atom had filled and empty levels close together. A molecule with a small gap was tried at other total moments. Other methods began from r²SCAN+rVV10's moments, and on a slab kept an open shell's total. The lowest state is given, and that search can miss a lower one. The values in HSE06-D3(BJ), rev-vdW-DF2 and RPBE are such single points on r²SCAN+rVV10's structures, and not those methods' own minima or saddles. RPBE has no dispersion term, so can put a state that dispersion binds, as it does a large adsorbed molecule, far too high. Short launches in RPBE start each run, seed its spins, and print the charges of r²SCAN+rVV10's orbitals, which they then hold still. Their energies and forces, of which VASP can warn, aren't used.", "search": "Paths were searched with the potential PET-MAD (PET-MAD-S 1.6, learned from r²SCAN without spin), with D3(BJ) added. From 6 choices of reacting atoms it relaxed 216 poses with the bonds half made, tried to climb from 32 of them to saddles, and drove the bonds from 20 other starts, and found 15 paths, repeats included. The choices were of these sorts: with the molecule's Zn brought to an N atom bonded to three B, and its C to a B atom bonded to three N, across the bond between those; with the molecule's Zn brought to an N atom bonded to three B, and its C to a B atom bonded to three N. A second learned potential made 163 further searches for saddles and relaxed 200 poses of the adsorbed gas. 4 of the lowest paths were then tried in DFT. The record gives one that runs downhill from the gas if there is one, and otherwise the lowest, preferring those without side reactions. Each saddle has a negative curvature in DFT, and was followed down on both sides. A lower path, or another reaction altogether, may exist. Any barrier between the gas and the path's start wasn't searched for in DFT.", "zero_point_terms": "They are harmonic, from the vibrations of 20 atoms at and around the reacting bonds, with all the others held. Each is for r²SCAN+rVV10's own states, and needn't suit a method whose value is between others. DFT's are from central differences of 0.03 Å, which soften the turning of an X–H, so that a free H₂'s or HF's reads up to about 200i cm⁻¹. "}, "known_errors": ["This sort of step missed our check against measurements. Against 2 measured activation energies of water's and methanol's sticking on Si(001), with zero-point terms added, r²SCAN+rVV10 was off by 0.45 eV on average (123% of their mean size), and too low in each. On the same structures the error was 0.27 eV (74%) in HSE06-D3(BJ), 0.33 eV (92%) in rev-vdW-DF2, 0.15 eV (40%) in RPBE. An apparent activation energy of sticking is only a rough measure of the saddle's energy from the gas. No precursor was checked. These checks, and any counts of repeated searches, are from calculations in our DFT code, another code. On our DFT code's structures for 81 cases, VASP's barriers and energies differed from that code's by a mean 0.016 eV in r²SCAN+rVV10 (1.4% of their mean size), by 0.009 eV or less in HSE06-D3(BJ) and RPBE (under 1%), and by 0.031 eV in rev-vdW-DF2 (3%). In the 38 quickest of 64 cases that were repeated whole, r²SCAN+rVV10's values differed by a median 0.013 eV (1%). But three of those searches ended with another path or site, and had values up to fourfold, or 1.5 eV, apart.", "In 97 random steps of this kind, searched with one potential, a second search with twice the tries found a path more than 0.1 eV lower, or one with no barrier, in 16, where barriers averaged 0.9 eV. Three slower ones hadn't ended, and neither search can find a mechanism that wasn't among its routes.", "In our DFT code, a finer k-mesh moved barriers and reaction energies by under 0.01 eV on average (under 1%), and by 0.17 eV at most.", "Energies are electronic ones, extrapolated to no smearing, with no zero-point, thermal or entropy terms and no spin–orbit coupling. They hold for this slab and coverage, and the slab's size wasn't varied for this case."], "reacting_bonds": {"site_and_mechanism": "with the molecule's Zn brought to an N atom bonded to three B, and its C to a B atom bonded to three N, across the bond between those", "bonds_to_form": ["Zn51–N27", "C60–B7"], "bonds_to_break": ["Zn51–C60"], "bonds_free_to_break_or_stay": ["N27–B7"]}, "outcome": "One saddle was found on the path.", "values": [{"quantity": "barrier", "definition": "The energy of the saddle less that of the adsorbed complex. The path itself starts 0.10 eV above the latter, and no barrier between those two was calculated.", "eV": {"r²SCAN+rVV10": 1.4, "HSE06-D3(BJ)": 1.47, "rev-vdW-DF2": 1.45, "RPBE": 1.77}, "agreement": "The slab's 3 methods with dispersion span 0.07 eV, or 5% of r²SCAN+rVV10's value.", "zero_point_term_to_add_eV": {"r²SCAN+rVV10": -0.02}}, {"quantity": "saddle's energy from the gas", "definition": "The energy of the saddle less that of the reactants apart. It's negative where the saddle lies below the gas's level.", "eV": {"r²SCAN+rVV10": 0.91, "HSE06-D3(BJ)": 0.95, "rev-vdW-DF2": 0.98, "RPBE": 2.11}, "agreement": "The slab's 3 methods with dispersion agree on the sign, and span 0.07 eV, or 8% of r²SCAN+rVV10's value. RPBE, without dispersion, has the same sign as r²SCAN+rVV10.", "zero_point_term_to_add_eV": {"r²SCAN+rVV10": 0.0}}, {"quantity": "reverse barrier", "definition": "The energy of the saddle less that of the path's end.", "eV": {"r²SCAN+rVV10": 0.1, "HSE06-D3(BJ)": 0.09, "rev-vdW-DF2": 0.12, "RPBE": 0.12}, "agreement": "The slab's 3 methods with dispersion span 0.03 eV.", "zero_point_term_to_add_eV": {"r²SCAN+rVV10": -0.03}}, {"quantity": "largest rise", "definition": "Each method's own largest rise from one state to a later one, between the reactants and the products, among the states that it calculated. In r²SCAN+rVV10 it's from the adsorbed complex to the saddle.", "eV": {"r²SCAN+rVV10": 1.4, "HSE06-D3(BJ)": 1.47, "rev-vdW-DF2": 1.45, "RPBE": 2.11}, "agreement": "The slab's 3 methods with dispersion span 0.07 eV, or 5% of r²SCAN+rVV10's value.", "zero_point_term_to_add_eV": {"r²SCAN+rVV10": -0.02}}, {"quantity": "adsorption energy", "definition": "The energy of the adsorbed complex less that of the reactants apart. It's negative where the gas binds, before it reacts. Only places near the reacting sites were searched.", "eV": {"r²SCAN+rVV10": -0.49, "HSE06-D3(BJ)": -0.52, "rev-vdW-DF2": -0.46, "RPBE": 0.34}, "agreement": "The slab's 3 methods with dispersion agree on the sign, and span 0.06 eV, or 12% of r²SCAN+rVV10's value. RPBE, without dispersion, has the opposite sign to r²SCAN+rVV10.", "zero_point_term_to_add_eV": {"r²SCAN+rVV10": 0.02}}, {"quantity": "reaction energy", "definition": "The energy of the path's end less that of the reactants apart. It's negative where the step releases energy. The product is the minimum in which this path ends, and may not be the lowest.", "eV": {"r²SCAN+rVV10": 0.81, "HSE06-D3(BJ)": 0.86, "rev-vdW-DF2": 0.86, "RPBE": 1.99}, "agreement": "The slab's 3 methods with dispersion agree on the sign, and span 0.05 eV, or 6% of r²SCAN+rVV10's value. RPBE, without dispersion, has the same sign as r²SCAN+rVV10.", "zero_point_term_to_add_eV": {"r²SCAN+rVV10": 0.03}}], "rate_constants": {"about": "log₁₀ of rates in s⁻¹ over one saddle at one site, by harmonic transition-state theory. Each takes its method's energies, and r²SCAN+rVV10's quantum vibrations of the atoms that the zero-point terms cover, with those under 50 cm⁻¹ raised to that. The spread is that of the methods with dispersion. It isn't the whole error, since tunnelling, other paths, anharmonic motion and the other atoms' entropy are left out. None is given where a barrier is too low for the theory, or from a molecule that the method binds by under 3kT. They haven't been checked against measurements, and aren't rates of growth or etching.", "tables": [{"of": "From the gas over the saddle. It's for a free site and an ideal gas at 1 Torr, and holds while adsorbed molecules mostly desorb again. None is given where they would mostly fill the site.", "rates": [{"celsius": 100, "log10_per_second": {"r²SCAN+rVV10": -12.8, "HSE06-D3(BJ)": -13.3, "rev-vdW-DF2": -13.8, "RPBE": -29.1}, "spread_in_decades": 1.0}, {"celsius": 200, "log10_per_second": {"r²SCAN+rVV10": -10.1, "HSE06-D3(BJ)": -10.5, "rev-vdW-DF2": -10.9, "RPBE": -22.9}, "spread_in_decades": 0.8}, {"celsius": 300, "log10_per_second": {"r²SCAN+rVV10": -8.3, "HSE06-D3(BJ)": -8.7, "rev-vdW-DF2": -9.0, "RPBE": -18.9}, "spread_in_decades": 0.7}, {"celsius": 400, "log10_per_second": {"r²SCAN+rVV10": -7.1, "HSE06-D3(BJ)": -7.3, "rev-vdW-DF2": -7.6, "RPBE": -16.1}, "spread_in_decades": 0.5}]}, {"of": "From the adsorbed complex over the saddle. The molecule can desorb instead, so this doesn't rank gases by how readily they react.", "rates": [{"celsius": 100, "log10_per_second": {"r²SCAN+rVV10": -6.9, "HSE06-D3(BJ)": -7.8, "rev-vdW-DF2": -7.5, "RPBE": null}, "spread_in_decades": 0.9}, {"celsius": 200, "log10_per_second": {"r²SCAN+rVV10": -3.0, "HSE06-D3(BJ)": -3.7, "rev-vdW-DF2": -3.5, "RPBE": null}, "spread_in_decades": 0.7}, {"celsius": 300, "log10_per_second": {"r²SCAN+rVV10": -0.5, "HSE06-D3(BJ)": -1.0, "rev-vdW-DF2": -0.9, "RPBE": null}, "spread_in_decades": 0.5}, {"celsius": 400, "log10_per_second": {"r²SCAN+rVV10": 1.3, "HSE06-D3(BJ)": 0.8, "rev-vdW-DF2": 1.0, "RPBE": null}, "spread_in_decades": 0.5}]}, {"of": "Backwards from the path's end over the saddle.", "rates": [{"celsius": 100, "log10_per_second": {"r²SCAN+rVV10": 11.8, "HSE06-D3(BJ)": 11.9, "rev-vdW-DF2": 11.4, "RPBE": 11.4}, "spread_in_decades": 0.5}, {"celsius": 200, "log10_per_second": {"r²SCAN+rVV10": 12.0, "HSE06-D3(BJ)": null, "rev-vdW-DF2": 11.8, "RPBE": 11.7}}, {"celsius": 300, "log10_per_second": {"r²SCAN+rVV10": null, "HSE06-D3(BJ)": null, "rev-vdW-DF2": 12.0, "RPBE": 12.0}}, {"celsius": 400, "log10_per_second": {"r²SCAN+rVV10": null, "HSE06-D3(BJ)": null, "rev-vdW-DF2": 12.1, "RPBE": 12.1}}]}]}, "notes": ["A separate search over sites and conformers found no product of this equation alone that lies more than 0.05 eV below this path's.", "HSE06-D3(BJ)'s exact exchange is on VASP's coarser grid (PRECFOCK = Fast). "], "states": {"about": "All of these are r²SCAN+rVV10's, unless a key names another method. An atom's number is its place in the cell, and a bonded neighbour is any atom within about 1.3 times the sum of the covalent radii, which at a saddle can be a mere contact. Energies count from the surface before the step, with any arriving gas far away. An imaginary wavenumber is from DFT's curvature along a direction that the optimiser's model gave, so its size is roughly a lower limit. Stiff vibrations are the harmonic ones above 1300 cm⁻¹, of the atoms around the reacting bonds alone. A slab's gap and edges are those of the whole thin slab at its k-points, surface states and underside included, so they aren't the material's own. Where a molecule has no bound empty level, its LUMO is a state of its box. The dipole is the whole cell's, and is positive where its positive end is on top. Bader's charges are from VASP's smooth valence density, in basins that critic2 found, and in tests lay up to 0.23 e from those of our DFT code (about 6% of Si's, and 10% of H's). ", "in_order": [{"state": "the surface before the step", "is": "a minimum", "lengths_Å": {"N27–B7": 1.44}, "stiff_vibrations_per_cm": [1345, 1360], "bonded_neighbours_Å": {"B7": "N27 1.44, N32 1.44, N33 1.44", "N27": "B2 1.44, B1 1.44, B7 1.44"}, "bader_charges_e": {"B7": 2.26, "N27": -2.26}, "gap_eV": {"r²SCAN+rVV10": 5.59, "HSE06-D3(BJ)": 6.08}, "band_edges_from_the_vacuum_eV": {"r²SCAN+rVV10": {"highest_filled": -6.42, "lowest_empty": -0.83}, "HSE06-D3(BJ)": {"highest_filled": -7.0, "lowest_empty": -0.93}}, "dipole_e_Å": 0.0}, {"state": "the arriving gas", "is": "a molecule of ZnC₄H₁₀", "lengths_Å": {"Zn51–C60": 1.93}, "bonded_neighbours_Å": {"Zn51": "C53 1.93, C60 1.93", "C60": "H65 1.10, H64 1.10, C59 1.53, Zn51 1.93"}, "bader_charges_e": {"Zn51": 0.74, "C60": -0.28}, "homo_lumo_gap_eV": {"r²SCAN+rVV10": 5.14, "HSE06-D3(BJ)": 5.56}}, {"state": "the adsorbed complex", "is": "a minimum off the path, the lowest that was found with the gas whole, which may lie at another site", "energy_eV": -0.49, "lengths_Å": {"Zn51–C60": 1.94, "Zn51–B2": 3.53, "Zn51–N27": 3.44}, "bonded_neighbours_Å": {"B2": "N28 1.44, N47 1.44, N27 1.44", "N27": "B2 1.44, B7 1.45, B1 1.45", "Zn51": "C53 1.94, C60 1.94", "C60": "H65 1.10, H64 1.10, C59 1.53, Zn51 1.94"}, "bader_charges_e": {"B2": 2.26, "N27": -2.27, "Zn51": 0.75, "C60": -0.28, "sum over the atoms from the gas": -0.01}, "gap_eV": {"r²SCAN+rVV10": 4.68, "HSE06-D3(BJ)": 5.12}, "dipole_e_Å": -0.03}, {"state": "the path's start", "is": "a minimum", "energy_eV": -0.39, "lengths_Å": {"Zn51–N27": 4.01, "C60–B7": 3.79, "Zn51–C60": 1.93, "N27–B7": 1.44}}, {"state": "the saddle", "is": "a saddle", "energy_eV": 0.91, "lengths_Å": {"Zn51–N27": 2.06, "C60–B7": 1.89, "Zn51–C60": 2.14, "N27–B7": 1.57}, "angles_deg": {"C60–Zn51–N27": 86, "B7–N27–Zn51": 85, "Zn51–C60–B7": 75, "N27–B7–C60": 113}, "bonded_neighbours_Å": {"B7": "N33 1.50, N32 1.51, N27 1.57, C60 1.89", "N27": "B2 1.46, B1 1.46, B7 1.57, Zn51 2.06", "Zn51": "C53 1.93, C60 2.14, N27 2.06", "C60": "H64 1.09, H65 1.11, C59 1.54, B7 1.89, Zn51 2.14"}, "bader_charges_e": {"B7": 2.17, "N27": -2.21, "Zn51": 0.93, "C60": -0.51, "sum over the atoms from the gas": 0.09}, "gap_eV": {"r²SCAN+rVV10": 4.42, "HSE06-D3(BJ)": 5.1}, "dipole_e_Å": 0.23}, {"state": "the path's end", "is": "a minimum", "energy_eV": 0.81, "lengths_Å": {"Zn51–N27": 2.0, "C60–B7": 1.67, "Zn51–C60": 2.48, "N27–B7": 1.61}, "bonded_neighbours_Å": {"B7": "N33 1.53, N32 1.53, N27 1.61, C60 1.67", "N27": "B2 1.47, B1 1.48, B7 1.61, Zn51 2.00", "Zn51": "C53 1.92, N27 2.00", "C60": "H64 1.10, H65 1.12, C59 1.53, B7 1.67"}, "bader_charges_e": {"B7": 2.2, "N27": -2.14, "Zn51": 0.92, "C60": -0.49, "sum over the atoms from the gas": -0.02}, "gap_eV": {"r²SCAN+rVV10": 4.14, "HSE06-D3(BJ)": 4.87}, "dipole_e_Å": 0.31}]}, "structures": {"about": "Positions in Å of the reacting groups and the atoms that hold them, with the vacuum along +z. The slab is periodic in its plane, so two bonded atoms may be printed a cell apart. The minima and saddles are r²SCAN+rVV10's.", "the path's start": "B1 0.00 1.44 6.03; B2 -1.25 3.61 6.02; B7 1.25 3.61 6.02; N27 0.00 2.89 6.03; N32 2.50 2.89 6.03; N33 1.25 5.05 5.99; Zn51 0.73 3.71 9.89; C52 -1.80 2.25 9.44; C53 -0.72 2.57 10.48; H54 -2.60 1.63 9.87; H55 -2.26 3.15 9.04; H56 -1.39 1.69 8.60; H57 -0.28 1.65 10.87; H58 -1.17 3.07 11.35; C59 1.78 6.39 9.38; C60 2.18 4.91 9.45; H61 1.39 6.75 10.34; H62 2.62 7.03 9.11; H63 0.99 6.56 8.64; H64 2.64 4.59 8.51; H65 2.97 4.77 10.21", "the saddle": "B1 0.00 1.44 6.03; B2 -1.26 3.62 6.05; B7 1.30 3.66 6.63; N27 -0.03 2.88 6.30; N32 2.52 2.89 6.20; N33 1.25 5.08 6.13; Zn51 -0.16 2.63 8.34; C52 -2.52 1.13 9.25; C53 -1.23 1.81 9.72; H54 -3.09 0.72 10.10; H55 -3.18 1.82 8.73; H56 -2.32 0.30 8.57; H57 -0.59 1.09 10.25; H58 -1.46 2.59 10.45; C59 0.82 5.05 9.22; C60 1.55 3.92 8.48; H61 -0.21 4.81 9.52; H62 1.35 5.35 10.13; H63 0.75 5.93 8.58; H64 2.56 4.26 8.26; H65 1.78 3.09 9.18", "the path's end": "B1 0.00 1.44 6.03; B2 -1.27 3.63 6.07; B7 1.31 3.67 6.72; N27 -0.05 2.87 6.40; N32 2.52 2.89 6.18; N33 1.25 5.09 6.14; Zn51 -0.55 2.35 8.26; C52 -2.54 0.56 9.37; C53 -1.37 1.46 9.76; H54 -2.97 0.07 10.25; H55 -3.35 1.12 8.88; H56 -2.23 -0.23 8.67; H57 -0.59 0.89 10.27; H58 -1.69 2.24 10.47; C59 0.49 4.73 9.09; C60 1.46 3.79 8.37; H61 -0.58 4.52 8.89; H62 0.60 4.72 10.18; H63 0.64 5.75 8.74; H64 2.48 4.15 8.57; H65 1.49 2.79 8.87"}, "run_times": ["search for the step's paths with the learned potential PET-MAD and D3(BJ) (65 atoms): 2,400 s on 16 vCPUs (AMD EPYC).", "first guesses at the step's saddles with the learned potential PET-MAD and D3(BJ) (65 atoms): 291 s on 16 vCPUs (AMD EPYC).", "searches for saddles and their ends with a learned potential, and not DFT, 3 runs (65 atoms): 12 to 256 s each on one shared H100.", "turning groups about their bonds, with no energies: 1 s on 4 vCPUs (AMD EPYC).", "relaxations with a learned potential, and not DFT, 2 runs (65 atoms): 16 to 58 s each on one shared H100.", "checks of the proposed structures with the learned potential PET-MAD and D3(BJ), 2 runs (65 atoms): 13 to 57 s each on 8 vCPUs (Intel Xeon).", "r²SCAN+rVV10 relaxation in VASP, with the learned potential PET-MAD choosing the steps, 9 runs (50 to 65 atoms): 222 to 614 s each on 32 vCPUs (AMD EPYC, Intel Xeon).", "r²SCAN+rVV10 single point in VASP, after a rough start in RPBE, 12 runs (50 to 65 atoms): 144 to 298 s each on 32 vCPUs (AMD EPYC, Intel Xeon).", "r²SCAN+rVV10 relaxation of a molecule in VASP, with the learned potential PET-MAD choosing the steps, 3 runs (15 atoms): 373 to 7,446 s each on 8 vCPUs (AMD EPYC).", "r²SCAN+rVV10 single point of a molecule in VASP, after a rough start in RPBE (15 atoms): 295 s on 8 vCPUs (AMD EPYC).", "r²SCAN+rVV10 search for saddles and their ends in VASP, with the learned potential PET-MAD choosing the steps (65 atoms): 2,944 s on 32 vCPUs (AMD EPYC).", "search for the lowest product with the learned potential PET-MAD and D3(BJ) (65 atoms): 372 s on 16 vCPUs (AMD EPYC).", "rev-vdW-DF2 single point of a molecule in VASP, after a rough start in RPBE (15 atoms): 184 s on 8 vCPUs (AMD EPYC).", "RPBE single point of a molecule in VASP, after a rough start in RPBE (15 atoms): 129 s on 8 vCPUs (AMD EPYC).", "HSE06-D3(BJ) single point of a molecule in VASP, after a rough start in RPBE (15 atoms): 168 s on 8 vCPUs (AMD EPYC).", "rev-vdW-DF2 single point in VASP, after a rough start in RPBE, 4 runs (50 to 65 atoms): 114 to 224 s each on 16 vCPUs (AMD EPYC, Intel Xeon).", "RPBE single point in VASP, after a rough start in RPBE, 4 runs (50 to 65 atoms): 78 to 142 s each on 16 vCPUs (AMD EPYC, Intel Xeon).", "HSE06-D3(BJ) single point in VASP, after a rough start in RPBE, 4 runs (50 to 65 atoms): 130 to 152 s each on 32 vCPUs (AMD EPYC, Intel Xeon).", "r²SCAN+rVV10 force constants by finite differences in VASP, 4 runs (50 to 65 atoms): 1,024 to 5,434 s each on 32 vCPUs (AMD EPYC).", "r²SCAN+rVV10 force constants by finite differences in VASP (15 atoms): 8,311 s on 8 vCPUs (AMD EPYC)."]}